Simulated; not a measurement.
{"formula": "LaIr2Si2", "space_group": "I4/mmm", "property": "surface energy and work function", "of": {"face": "(0 0 1)", "termination": "half a plane of La, with Si at 1.34 Å beneath it as cut"}, "method": {"name": "r²SCAN on a slab", "program": "dft", "known_error": "In our r²SCAN tests, work functions were 0.2 eV too low on average and up to 0.7 (37 faces of 16 crystals), and five elements' mean surface energies within 21% of measurement; compounds' are untested."}, "notes": ["The surface stress is rough: in our test on one face of a metal, it went from 0.8 to 1.9 N/m with the mesh and the thickness.", "The cut leaves half of one plane on each side, and a face that ends in a whole plane can have very different values.", "The cut breaks 23.5 La–Ir (3.31 Å) and 23.5 La–Si (3.21 Å) bonds per nm², for the two new faces together.", "The slab is bare and stoichiometric. A learned potential (PET-OMat) chose its cut and starting positions, from which r²SCAN relaxed it. A reconstruction may have been missed, and no other thickness was tried.", "The values leave out spin–orbit coupling."], "values": {"surface_energy_J_per_m2": 1.45, "work_function_eV": 2.28, "tensile_surface_stress_averaged_over_directions_N_per_m": 1.2, "outer_atoms_move_out_from_slab_middle_A": {"La": -0.27}}, "structure": {"cell": {"a": 4.127, "c": 10.37}, "sites": [["La", "2a", 0, 0, 0], ["Ir", "4d", 0, 0.5, 0.25], ["Si", "4e", 0, 0, 0.3704]], "relaxed_in": "r²SCAN", "starting_structure": "a measured one from the Crystallography Open Database", "slab": {"atoms": 30, "thickness_A": 15.6, "surface_cell": {"a": 4.13, "b": 8.25, "gamma": 90.0}}}, "ground_state": {"method": "r²SCAN", "program": "dft", "energy_above_hull_meV_per_atom": 0, "magnetic_order": "none"}, "notes_on_the_results": {"notes": ["Another cut of this face gives 1.4 J/m², as the mean of its two sides."]}, "run_times": {"this_property": ["The learned potential PET-OMat, first guess at the structure, which DFT may not use (5 atoms): 8 s on 4 vCPUs (AMD EPYC).", "The learned potential PET-OMat, screening and relaxations of candidate slabs, 3 runs (at most 112 atoms): from 28 s (1 face) to 91 s (13 faces) on 16 vCPUs (AMD EPYC), summing to 2.5 min.", "r²SCAN relaxation in a fixed cell, 4 runs (cell with vacuum): from 14 s (15 atoms, 81 k-points, 5 steps) to 63 s (30 atoms, 45 k-points, 5 steps) on 16 vCPUs (AMD EPYC), summing to 2.6 min.", "r²SCAN single point, 4 runs: from 32 s (5 atoms, 2,548 k-points) to 51 s (5 atoms, 2,450 k-points) on 4 vCPUs (AMD EPYC), summing to 2.7 min.", "r²SCAN single point, 4 runs: from 30 s (20 atoms, 196 k-points, cell with vacuum) to 59 s (30 atoms, 98 k-points, cell with vacuum) on 16 vCPUs (AMD EPYC), summing to 2.8 min.", "Together these used 2.3 vCPU-hours.", "These runs were for 4 cuts of its faces together."]}}